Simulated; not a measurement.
{"formula": "NdPmO2Se", "space_group": "P3m1", "property": "effective masses", "method": {"name": "r²SCAN without spin–orbit coupling or phonons, as the bare bands' conductivity masses, averaged over each edge's carriers at 300 K", "program": "Our DFT code and BoltzTraP2 26.3.1", "known_error": "We have no test with 4f electrons in the core, and in our tests against HSE06 with spin–orbit coupling, r²SCAN's mean masses were 8% off for the electrons of 12 semiconductors and 13% off for the holes of nine, which were mostly too light."}, "notes": ["A carrier's mass is the harmonic mean over directions.", "The distance to the next band is the least at one k-point, among the states within 0.1 eV of the edge.", "Real 4f levels, which are left out, can lie within the gap, and then take the place of a band edge.", "The remaining notes are on the crystal's structure and ground state.", "Nd and Pm are calculated as trivalent, with their 4f electrons held in the core, so those moments and levels are left out. Their PAW files are pslibrary's, regenerated with an added f projector that was set by agreement with VASP.", "The gap in r²SCAN is usually too narrow, but the 4f levels that are left out, above all Pr's and Tb's, can really lie inside a wide gap, and make the real one narrower still."], "values": {"electron_mass_mₑ": 0.63, "electron_masses_by_direction_mₑ": {"in the ab plane": 0.56, "along c": 0.81}, "electron_density_of_states_mass_mₑ": 0.99, "effective_density_of_conduction_states_at_300_K_per_cm3": 2.5e+19, "conduction_bottom_at": "K", "distance_to_the_next_conduction_band_eV": 2.02, "hole_mass_mₑ": 0.87, "hole_masses_by_direction_mₑ": {"in the ab plane": 0.63, "along c": 3.2}, "hole_density_of_states_mass_mₑ": 2.0, "effective_density_of_valence_states_at_300_K_per_cm3": 6.9e+19, "valence_top_at": "A", "distance_to_the_next_valence_band_eV": 0.0}, "structure": {"cell": {"a": 3.987, "c": 7.015}, "sites": [["Nd", "1a", 0, 0, 0], ["Pm", "1b", "1/3", "2/3", 0.4225], ["O", "1a", 0, 0, 0.3386], ["O", "1b", "1/3", "2/3", 0.0877], ["Se", "1c", "2/3", "1/3", 0.7098]], "relaxed_in": "r²SCAN", "starting_structure": "a calculated one from the Open Quantum Materials Database"}, "ground_state": {"method": "r²SCAN", "program": "our DFT code", "energy_above_hull_meV_per_atom": 1, "magnetic_order_without_4f_moments": "none"}, "notes_on_the_results": {"notes": ["Two bands meet at the valence top, to within 5 meV."]}, "run_times": {"this_property": ["Our DFT code, r²SCAN single point with band energies, 6 runs (5 atoms, 144 k-points): from 7 s (bands at 11 k-points) to 31 s (bands at 320 k-points) on 4 vCPUs (Intel Xeon), summing to 1.8 min.", "BoltzTraP2, band interpolation and Boltzmann transport (5 atoms, 3 bands, 439 irreducible k-points): 46 s on 4 vCPUs (AMD EPYC).", "Together these used 10 vCPU-minutes."]}}